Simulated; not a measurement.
{"formula": "La4Sn2Sb", "space_group": "I-42d", "property": "orbital make-up of the electronic states", "method": {"name": "r²SCAN, with Löwdin's projections of the states", "program": "our DFT code", "known_error": "In our tests on 61 crystals, our DFT code and VASP agreed within 0.05 eV on a centre and 1 point on a share nine times in ten, but another choice of orbitals often changes a share by 10 to 60% of itself, and typically moves a centre by 0.1 eV, or by 0.3 for an early metal's d and 0.7 for a metal's p."}, "notes": ["Our DFT code projects the states on free atoms' orbitals, made orthogonal by Löwdin's method, and our own script averages over energy, so counts and shares are approximate.", "A shell's centre is the mean energy of the middle 80% of its filled states, over all its element's atoms, and its marks are the means around their 10% and 90% points. Its count includes its share of the bonds, so a formally empty shell has one too.", "Energies are from the Fermi level, and states are counted down to −12 eV, or −17 for La 5d, Sn 5s, Sn 5p, Sb 5s and Sb 5p. A shell may have gaps between its marks, so its centre is a mean and needn't be a level. Weight in a distant band can pull a mark far out, and the centre too.", "Densities of states are of both spins, and are converged to about 5%, except beside narrow peaks and in dips. Those at the Fermi level are averaged over about 0.1 eV, so beside a steep edge they take in its tail.", "The rest of the states lies in shells that aren't named, such as most elements' outer s, or in no orbital, as between the atoms. Most metals' empty p shells aren't projected on, so their neighbours' counts and shares take in part of that weight.", "The d shell of La is wide enough to take in part of the neighbours' states, so its weight in the filled states and at the Fermi level can be too high.", "The f shell of La is empty in the free atom, so its count is mixed in from other states, and its weight in the filled states and at the Fermi level depends much on the projection.", "These states are calculated without spin–orbit coupling, which would split Sb 5p and Sn 5p."], "caution": "The crystal's structure or ground state is in some doubt; see the notes after the results.", "values": {"filled_shells": {"La 5d": {"electrons_per_atom": 2.0, "centre_eV": -1.97, "lower_mark_eV": null, "upper_mark_eV": -0.4}, "La 4f": {"electrons_per_atom": 0.1, "centre_eV": -1.43, "lower_mark_eV": -3.8, "upper_mark_eV": -0.4}, "Sn 5s": {"electrons_per_atom": 1.4, "centre_eV": -7.0, "lower_mark_eV": -7.3, "upper_mark_eV": -6.4}, "Sn 5p": {"electrons_per_atom": 3.0, "centre_eV": -1.58, "lower_mark_eV": -2.8, "upper_mark_eV": -0.9}, "Sb 5s": {"electrons_per_atom": 1.5, "centre_eV": -9.31, "lower_mark_eV": -9.4, "upper_mark_eV": -8.9}, "Sb 5p": {"electrons_per_atom": 3.7, "centre_eV": -2.59, "lower_mark_eV": -3.2, "upper_mark_eV": -1.4}}, "states_at_the_fermi_level_per_eV_per_atom": 0.85, "mean_states_per_eV_per_atom_in_ranges_from_the_fermi_level": {"−1.5 to 0 eV": 0.69, "−0.3 to 0 eV": 0.47, "0 to 0.3 eV": 1.15, "0 to 1.5 eV": 1.39}, "shares_at_the_fermi_level_percent": {"La 5d": 83, "La 4f": 6, "Sn 5p": 5, "Sb 5p": 1, "the rest": 5}, "states_at_the_fermi_level_per_eV_per_atom_of_its_element": {"La 5d": 1.22, "La 4f": 0.088, "Sn 5s": 0.009, "Sn 5p": 0.13, "Sb 5s": 0.009, "Sb 5p": 0.081}}, "structure": {"cell": {"a": 9.813, "c": 9.794}, "sites": [["La", "16e", 0.0708, 0.1807, 0.3061], ["Sn", "8d", 0.3741, 0.25, 0.125], ["Sb", "4a", 0, 0, 0]], "relaxed_in": "r²SCAN", "starting_structure": "a calculated one, made by putting other elements into a structure from the Materials Project or the Crystallography Open Database and relaxing it with the learned potential PET-OMat"}, "ground_state": {"method": "r²SCAN", "program": "our DFT code", "energy_above_hull_meV_per_atom": 2, "magnetic_order": "ferromagnetic", "kind_of_order_is_decided_in_this_method": false}, "notes_on_the_results": {"notes": ["Part of La 5d lies far down, among the s bands, which pull its lower mark down to −5.7 eV, so that isn't given as a value.", "Within 1.5 eV of the Fermi level the density of states, per eV and atom and averaged over about 0.1 eV, is highest (4.40) at the upper end of that range. Within 1.5 eV of the Fermi level it is lowest (0.033) at −0.40 eV.", "The remaining notes are on the crystal's structure and ground state.", "The magnetic order is undecided, since the lowest states are too close to rank with confidence. DFT often gives a metal weak moments that the real one lacks, so this one's may not be real."]}, "run_times": {"this_property": ["Our DFT code, r²SCAN single point with density of states (14 atoms, 5×5×5 k-mesh, 10×10×10 k-mesh for the density of states, spin-polarised): 3.5 min on 16 vCPUs (AMD EPYC)."]}}